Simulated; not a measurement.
{"material": "amorphous LaSmO₃ on GaN", "family": "amorphous insulators on GaN and silicon carbide", "design": {"channel": "GaN", "host": "Sm", "guest": "La", "share": 0.5, "nitrogen": 0}, "what": "one cell of amorphous LaSmO₃", "formula": "La19Sm19O57", "method": "Quenched from the melt with the learned potential PET-MAD, which also gave the vibrations, and relaxed with its cell in r²SCAN (our DFT code). The gap with vibrations is from one snapshot, so its difference from the gap at rest is noisy. A gap is at Γ. It passes over one filled level for every 20 anions, and up to as many empty ones that are spread over fewer than ten atoms. The optical permittivity is from r²SCAN in VASP.", "check_against_measurements": {"summary": "Barriers for holes were compared with 18 photoemission values from three groups, mostly of simple oxides on GaN. A change of insulator within one group's values was 0.63 eV off, against 1.03 eV for predicting no change, but among the metal oxides alone it was hardly better than predicting no change. Barriers for electrons failed the same check (1.6 eV off, no better than no change), and oxynitrides, the interface's own dipole and the other properties are unchecked.", "properties": {"barrier for holes": {"bar": "missed, with an error in a change of 0.63 eV, where 0.5 was allowed and predicting no change gives 1.03", "least_change_taken_as_resolved": "0.65 eV"}}, "failed": {"barrier for electrons": "an error in a change of 1.63 eV, against a bar of 0.50 and 1.60 for predicting no change"}}, "known_limit": "Against 12 measured cases on GaN and SiC, ten of this method's conduction edges were within about 0.8 eV, as often high as low. MgO's was about 3 eV too low, and that of an oxide of Al and Ti 1.5 eV too high. So a change in the barrier for electrons between insulators was no better than predicting none. Where our DFT code holds a lanthanide's 4f shell in the core, it uses pslibrary's PAW files with an added f projector. That projector was set by agreement with VASP, so a repeat in VASP isn't wholly independent.", "caveats": ["The learned potential treated Sm as Y. DFT has Sm with its 4f shell in the core, so the edges leave out any 4f levels.", "By our own rule, a cell is partly crystallised if its cations' strongest Bragg peak is over half a perfect crystal's. Glassy ones have 0.15 to 0.4 of it, and some lie between.", "The hybrid's gaps of these glasses can miss those of real films by about 2 eV either way. Silica's is 9.9 eV against a measured 8.9 (Afanas'ev and Stesmans, 2000), and MgO's barriers on GaN are 2.3 eV for holes and 0.1 for electrons, against a measured 1.2 and 2.8 (Supardan and colleagues, 2019)."], "quench_ps": 14.1, "partly_crystallised": false, "density_g_cm3": 6.63, "optical_permittivity_zz": 4.126, "gap_ev": {"r2scan": 3.917, "hse06": 4.893, "dielectric_dependent_pbe0": 5.561, "dielectric_dependent_pbe0_with_vibrations": 5.524}, "cations": {"La": {"anions_around": 6.263, "median_bond_angstrom": 2.459}, "Sm": {"anions_around": 6.053, "median_bond_angstrom": 2.342}}, "largest_force_left_ev_angstrom": 0.035, "structure_from_learned_potential": {"lattice_angstrom": [[11.542, 0.0, 0.0], [0.0, 11.542, 0.0], [0.0, 0.0, 11.542]], "sites_fractional": [["O", 0.6112, 0.654, 0.7362], ["La", 0.7178, 0.1181, 0.5593], ["Sm", 0.2077, 0.9506, 0.9363], ["O", 0.8699, 0.568, 0.0054], ["Sm", 0.477, 0.1069, 0.7597], ["Sm", 0.4584, 0.2148, 0.0342], ["O", 0.0526, 0.1078, 0.2332], ["O", 0.3757, 0.5663, 0.7924], ["La", 0.7999, 0.6039, 0.8037], ["O", 0.7716, 0.4495, 0.6414], ["La", 0.1674, 0.6559, 0.7972], ["Sm", 0.0204, 0.4561, 0.051], ["Sm", 0.6793, 0.4189, 0.4666], ["O", 0.0964, 0.8523, 0.7538], ["O", 0.5328, 0.0675, 0.9469], ["La", 0.2211, 0.2109, 0.2015], ["O", 0.6178, 0.2485, 0.4067], ["La", 0.4476, 0.4142, 0.2885], ["Sm", 0.8269, 0.2559, 0.8197], ["O", 0.9886, 0.6017, 0.7135], ["O", 0.6499, 0.2174, 0.7262], ["O", 0.8625, 0.4225, 0.3992], ["O", 0.006, 0.5983, 0.4596], ["O", 0.5733, 0.5423, 0.0058], ["La", 0.45, 0.7701, 0.8137], ["O", 0.0628, 0.0622, 0.8977], ["Sm", 0.8481, 0.6035, 0.3295], ["Sm", 0.387, 0.7922, 0.3642], ["La", 0.4558, 0.9485, 0.1119], ["O", 0.293, 0.7702, 0.9405], ["O", 0.5161, 0.4395, 0.5603], ["Sm", 0.5803, 0.6703, 0.1471], ["O", 0.1805, 0.3933, 0.6705], ["La", 0.1336, 0.2399, 0.8044], ["La", 0.6487, 0.7964, 0.5903], ["O", 0.079, 0.9308, 0.4961], ["La", 0.9774, 0.4303, 0.5901], ["O", 0.7336, 0.0253, 0.1412], ["O", 0.993, 0.3246, 0.916], ["La", 0.7369, 0.8928, 0.3005], ["O", 0.1705, 0.5481, 0.9809], ["O", 0.5805, 0.9377, 0.7308], ["O", 0.5867, 0.3157, 0.1318], ["O", 0.8332, 0.2925, 0.1529], ["Sm", 0.9378, 0.948, 0.7954], ["Sm", 0.9498, 0.2778, 0.3068], ["O", 0.5547, 0.8031, 0.999], ["O", 0.7631, 0.7132, 0.1926], ["O", 0.8736, 0.009, 0.6259], ["O", 0.0781, 0.2826, 0.4538], ["O", 0.2972, 0.8786, 0.2036], ["Sm", 0.239, 0.939, 0.6223], ["O", 0.9266, 0.8869, 0.2287], ["Sm", 0.0072, 0.1123, 0.5362], ["La", 0.2236, 0.7024, 0.1217], ["O", 0.6508, 0.5171, 0.2951], ["O", 0.291, 0.4617, 0.4242], ["O", 0.8007, 0.746, 0.4494], ["O", 0.7294, 0.4024, 0.8832], ["O", 0.3381, 0.2354, 0.3592], ["O", 0.2959, 0.0937, 0.0437], ["O", 0.4918, 0.7049, 0.4944], ["O", 0.8687, 0.8651, 0.9566], ["La", 0.1117, 0.9132, 0.2963], ["Sm", 0.72, 0.4326, 0.0651], ["O", 0.4166, 0.1659, 0.5897], ["La", 0.3808, 0.4906, 0.9786], ["La", 0.6829, 0.9424, 0.9158], ["La", 0.3703, 0.575, 0.5792], ["O", 0.0938, 0.8502, 0.0697], ["La", 0.9685, 0.7667, 0.5733], ["O", 0.6209, 0.9796, 0.4576], ["O", 0.0143, 0.6116, 0.2019], ["O", 0.8241, 0.0872, 0.8952], ["Sm", 0.9214, 0.7457, 0.0892], ["O", 0.8515, 0.1431, 0.4029], ["O", 0.2916, 0.7503, 0.6599], ["Sm", 0.2598, 0.2815, 0.5316], ["O", 0.9558, 0.2407, 0.6812], ["O", 0.4002, 0.5939, 0.1789], ["O", 0.3363, 0.9498, 0.4506], ["Sm", 0.6806, 0.1879, 0.2329], ["O", 0.1714, 0.1278, 0.6328], ["O", 0.4313, 0.2988, 0.8665], ["La", 0.9281, 0.048, 0.0748], ["O", 0.0931, 0.3785, 0.2122], ["O", 0.2154, 0.7054, 0.3378], ["La", 0.5708, 0.4123, 0.7523], ["O", 0.5405, 0.8263, 0.2532], ["O", 0.346, 0.3484, 0.1223], ["Sm", 0.4583, 0.096, 0.4177], ["O", 0.8255, 0.7892, 0.7154], ["O", 0.3319, 0.9789, 0.7885], ["Sm", 0.1344, 0.5338, 0.342], ["O", 0.5003, 0.1087, 0.2206]]}, "structure_after_r2scan": {"lattice_angstrom": [[11.911, -0.347, -0.388], [-0.347, 11.448, 0.046], [-0.388, 0.046, 11.794]], "sites_fractional": [["O", 0.6235, 0.6294, 0.7285], ["La", 0.7406, 0.0999, 0.5703], ["Sm", 0.2062, 0.9596, 0.9294], ["O", 0.8783, 0.5718, 0.9814], ["Sm", 0.4927, 0.1088, 0.7566], ["Sm", 0.468, 0.237, 0.0453], ["O", 0.0681, 0.0962, 0.2531], ["O", 0.3749, 0.5807, 0.7991], ["La", 0.8194, 0.5927, 0.7865], ["O", 0.7977, 0.4331, 0.6523], ["La", 0.1613, 0.6655, 0.7931], ["Sm", 0.0136, 0.4459, 0.0415], ["Sm", 0.6382, 0.3799, 0.5405], ["O", 0.099, 0.8606, 0.7754], ["O", 0.5445, 0.0949, 0.9509], ["La", 0.2296, 0.212, 0.203], ["O", 0.6238, 0.2215, 0.4322], ["La", 0.445, 0.434, 0.3029], ["Sm", 0.8163, 0.2763, 0.794], ["O", 0.9951, 0.607, 0.6901], ["O", 0.6411, 0.2299, 0.6849], ["O", 0.8495, 0.3871, 0.3957], ["O", 0.988, 0.5966, 0.4414], ["O", 0.552, 0.5379, 0.9936], ["La", 0.4401, 0.7896, 0.8149], ["O", 0.0558, 0.0739, 0.9126], ["Sm", 0.7956, 0.5725, 0.358], ["Sm", 0.4058, 0.7758, 0.3497], ["La", 0.4584, 0.9587, 0.1079], ["O", 0.2929, 0.78, 0.9443], ["O", 0.459, 0.406, 0.5969], ["Sm", 0.575, 0.6842, 0.1241], ["O", 0.1799, 0.4044, 0.661], ["La", 0.1193, 0.2498, 0.7873], ["La", 0.6492, 0.7877, 0.5984], ["O", 0.0929, 0.9236, 0.4928], ["La", 0.981, 0.4261, 0.5741], ["O", 0.7585, 0.0415, 0.1422], ["O", 0.9875, 0.346, 0.8747], ["La", 0.754, 0.9152, 0.3167], ["O", 0.1665, 0.5489, 0.968], ["O", 0.5798, 0.9356, 0.7416], ["O", 0.6009, 0.3442, 0.1616], ["O", 0.8562, 0.3296, 0.1341], ["Sm", 0.931, 0.9447, 0.7921], ["Sm", 0.9552, 0.2707, 0.2962], ["O", 0.5533, 0.8212, 0.9905], ["O", 0.7546, 0.6333, 0.1757], ["O", 0.8911, 0.9763, 0.5973], ["O", 0.0848, 0.2973, 0.4458], ["O", 0.3124, 0.8791, 0.1962], ["Sm", 0.2588, 0.9542, 0.6105], ["O", 0.9238, 0.8679, 0.2418], ["Sm", 0.0153, 0.1025, 0.5158], ["La", 0.2193, 0.7074, 0.1133], ["O", 0.6193, 0.5048, 0.3888], ["O", 0.2922, 0.4751, 0.4187], ["O", 0.7838, 0.7472, 0.4525], ["O", 0.7111, 0.4022, 0.8812], ["O", 0.3503, 0.2391, 0.3627], ["O", 0.3098, 0.1032, 0.0543], ["O", 0.4783, 0.7081, 0.515], ["O", 0.864, 0.8742, 0.968], ["La", 0.1414, 0.8976, 0.3076], ["Sm", 0.7261, 0.455, 0.0603], ["O", 0.3929, 0.1221, 0.5865], ["La", 0.3532, 0.4957, 0.9831], ["La", 0.6911, 0.9715, 0.9396], ["La", 0.3505, 0.5792, 0.5883], ["O", 0.0909, 0.8607, 0.0799], ["La", 0.9613, 0.7701, 0.5604], ["O", 0.6266, 0.9659, 0.4707], ["O", 0.0466, 0.6067, 0.1687], ["O", 0.8001, 0.0811, 0.8199], ["Sm", 0.9181, 0.7312, 0.098], ["O", 0.8428, 0.1162, 0.3847], ["O", 0.2809, 0.7562, 0.6615], ["Sm", 0.2767, 0.2888, 0.5357], ["O", 0.9466, 0.2259, 0.6552], ["O", 0.4068, 0.6163, 0.1886], ["O", 0.3287, 0.9343, 0.4277], ["Sm", 0.6915, 0.2048, 0.2547], ["O", 0.17, 0.1344, 0.6343], ["O", 0.4072, 0.3242, 0.8836], ["La", 0.9537, 0.0253, 0.0916], ["O", 0.1014, 0.3653, 0.2022], ["O", 0.2176, 0.7057, 0.3287], ["La", 0.5392, 0.4516, 0.7918], ["O", 0.5619, 0.8366, 0.2467], ["O", 0.3515, 0.3582, 0.1327], ["Sm", 0.4657, 0.0872, 0.4171], ["O", 0.8311, 0.7785, 0.7107], ["O", 0.3439, 0.9777, 0.7964], ["Sm", 0.1235, 0.5306, 0.3351], ["O", 0.5209, 0.1114, 0.2248]]}, "run_times": ["r²SCAN and HSE06 on the channel's crystal in our DFT code (4 atoms): 11 s on 16 vCPUs (Intel Xeon).", "melt, quench and vibrations of the glass with PET-MAD, 6 runs (95 atoms): 1,414 to 2,015 s each on 4 vCPUs (AMD EPYC).", "r²SCAN relaxation of the glass in our DFT code, 6 runs (95 atoms): 332 to 1,106 s each on 16 vCPUs (Intel Xeon).", "levels of the glass in our DFT code, once with HSE06 and twice with dielectric-dependent PBE0, 6 runs (95 atoms): 405 to 576 s each on 16 vCPUs (Intel Xeon).", "melt and quench of the insulator on the channel with PET-MAD, 10 runs (272 atoms): 841 to 1,545 s each on 16 vCPUs (AMD EPYC, Intel Xeon).", "r²SCAN relaxation of the stack in our DFT code, 10 runs (362 atoms): 567 to 1,617 s each on 16 vCPUs (Intel Xeon)."]}